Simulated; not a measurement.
{"material": "In(101) on MoO₂(010) (tugarinovite structure)", "family": "metal films on ceramics with which they would react", "design": {"metal": "In(101)", "substrate": "MoO2(010)"}, "interface": "In(101) on MoO₂(010) (tugarinovite structure)", "metal_structure": "body-centred tetragonal", "model": "A clean film on a clean face, at 0 K. It is strained to a common cell with at least six of its atoms to a layer, and never to a smaller one or a multiple of that, even where the two lattices match, so it usually meets the face at many different sites. The work of adhesion is the work to part them, or twice the metal's surface energy if that is less. The contact angle follows from it by the Young–Dupré equation.", "method": "r²SCAN+rVV10 with PAW at 450 eV, in the DFT code. The learned potential PET-MAD searched for the face's reconstruction and the film's placing, and DFT relaxed the lowest that it found, with the ceramic's lower half held and the film's outer layers rigid. There is no dipole correction. Each material's crystal and surface energy, and an insulator's band edges, were calculated once beforehand, and aren't among this design's timed runs.", "check_against_measurements": {"summary": "This method failed its check. On 45 pairs that would react, changes in the work of adhesion were 1.3 J/m² from those of liquid drops, mostly read at second hand, where 0.45 was allowed and predicting none gives 0.94. Under half of the large changes had the right sign. The drops' works were divided by 0.78, for temperature. A real drop lies on the products of its reaction, while this film lies on the unreacted crystal. The angle was not scored, and the height and any barrier are unchecked.", "properties": {}}, "known_limit": "There is no Hubbard U, and no spin unless the metal is a magnet, so the oxide's metal ions at the cut face may be poorly described.", "caution": "Some of these results are doubtful; see the notes after them.", "work_of_adhesion_J_per_m2": 0.72, "work_to_part_J_per_m2": 0.72, "work_to_part_before_sides_relax_J_per_m2": 0.87, "work_to_part_by_PET_MAD_J_per_m2": 0.34, "contact_angle_degrees": 66, "metal_surface_energy_J_per_m2": 0.52, "ceramic_surface_energy_mean_of_both_faces_J_per_m2": 2.05, "first_layer_above_highest_ceramic_atom_angstrom": 2.25, "first_layer_to_nearest_ceramic_atom": {"In–O": {"least_angstrom": 2.24, "mean_angstrom": 2.69}, "In–Mo": {"least_angstrom": 3.86, "mean_angstrom": 4.12}}, "in_the_top_angstrom_of_a_cell_of_the_bare_face": "2 O", "area_angstrom2": 107.4, "film_principal_strains": [0.0693, -0.0385], "angle_as_laid_between_film_shortest_in_plane_bond_and_face_shortest_repeat_degrees": 34.4, "k_mesh": [5, 2, 1], "crystals": ["MoO₂ is indexed in P21/c, with a = 5.522 Å, b = 4.864 Å, c = 5.625 Å, β = 120.2°, as DFT relaxed it. It started from the Materials Project's entry mp-559140, which PET-MAD relaxed first."], "structure_relaxed_by_PET_MAD": {"cell_angstrom": [[-2.851, -4.774, 0.0], [16.8, -9.549, 0.0], [0.0, 0.0, 31.581]], "elements": ["O", "O", "O", "O", "O", "O", "O", "O", "Mo", "Mo", "Mo", "Mo", "Mo", "Mo", "Mo", "Mo", "O", "O", "O", "O", "O", "O", "O", "O", "O", "O", "O", "O", "O", "O", "O", "O", "Mo", "Mo", "Mo", "Mo", "Mo", "Mo", "Mo", "Mo", "O", "O", "O", "O", "O", "O", "O", "O", "O", "O", "O", "O", "O", "O", "O", "O", "Mo", "Mo", "Mo", "Mo", "Mo", "Mo", "Mo", "Mo", "O", "O", "O", "O", "O", "O", "O", "O", "O", "O", "O", "O", "O", "O", "O", "O", "Mo", "Mo", "Mo", "Mo", "Mo", "Mo", "Mo", "Mo", "O", "O", "O", "O", "O", "O", "O", "O", "In", "In", "In", "In", "In", "In", "In", "In", "In", "In", "In", "In", "In", "In", "In", "In", "In", "In", "In", "In", "In", "In", "In", "In", "In", "In", "In", "In", "In", "In", "In", "In", "In", "In", "In", "In", "In", "In", "In", "In", "In", "In", "In", "In"], "positions_angstrom": [[9.888, -11.894, 5.5], [7.113, -7.12, 5.5], [1.488, -7.12, 5.5], [-1.287, -2.346, 5.5], [10.467, -9.082, 5.949], [4.842, -9.082, 5.949], [2.067, -4.307, 5.949], [13.242, -13.856, 5.949], [6.342, -8.257, 6.766], [3.568, -3.482, 6.766], [-2.057, -3.482, 6.766], [11.968, -8.257, 6.766], [10.319, -10.72, 6.934], [7.545, -5.946, 6.934], [1.92, -5.946, 6.934], [15.945, -10.72, 6.934], [9.292, -5.354, 7.657], [3.667, -5.354, 7.657], [0.892, -0.58, 7.657], [12.066, -10.129, 7.657], [8.002, -7.668, 7.828], [2.376, -7.668, 7.828], [-0.398, -2.894, 7.828], [10.776, -12.443, 7.828], [10.836, -7.707, 8.226], [5.211, -7.707, 8.226], [2.436, -2.933, 8.226], [13.611, -12.482, 8.226], [9.16, -10.074, 8.269], [6.385, -5.299, 8.269], [0.76, -5.299, 8.269], [14.785, -10.074, 8.269], [10.374, -6.073, 9.26], [4.749, -6.073, 9.26], [1.974, -1.298, 9.26], [13.148, -10.847, 9.26], [9.207, -8.239, 9.29], [3.581, -8.239, 9.29], [0.807, -3.465, 9.29], [11.981, -13.014, 9.29], [7.534, -9.022, 10.223], [4.76, -4.247, 10.223], [-0.866, -4.247, 10.223], [13.159, -9.022, 10.223], [8.779, -6.62, 10.324], [3.154, -6.62, 10.324], [0.379, -1.846, 10.324], [11.554, -11.395, 10.324], [11.576, -6.633, 10.67], [5.949, -6.631, 10.67], [3.176, -1.853, 10.673], [14.351, -11.404, 10.665], [10.346, -9.012, 10.765], [4.719, -9.011, 10.765], [1.945, -4.235, 10.77], [13.122, -13.784, 10.76], [6.399, -8.266, 11.664], [3.629, -3.49, 11.662], [-2.0, -3.489, 11.656], [12.026, -8.267, 11.665], [10.322, -10.84, 11.728], [7.546, -6.064, 11.725], [1.927, -6.065, 11.724], [15.945, -10.836, 11.717], [9.216, -5.321, 12.742], [3.597, -5.319, 12.739], [0.816, -0.537, 12.74], [11.991, -10.095, 12.751], [7.967, -7.682, 12.827], [2.35, -7.682, 12.822], [-0.431, -2.902, 12.823], [10.741, -12.456, 12.836], [10.846, -7.726, 13.225], [5.224, -7.722, 13.226], [2.455, -2.94, 13.233], [13.623, -12.497, 13.217], [9.206, -10.084, 13.236], [6.435, -5.308, 13.24], [0.839, -5.31, 13.271], [14.834, -10.083, 13.226], [10.353, -6.017, 14.06], [4.73, -6.012, 14.062], [1.958, -1.219, 14.055], [13.138, -10.793, 14.062], [9.163, -8.239, 14.136], [3.539, -8.233, 14.138], [0.765, -3.442, 14.132], [11.947, -13.019, 14.135], [7.837, -9.244, 15.283], [5.051, -4.454, 15.282], [-0.574, -4.436, 15.277], [13.507, -9.268, 15.305], [9.707, -7.053, 15.594], [4.092, -7.05, 15.596], [1.278, -2.232, 15.546], [12.523, -11.852, 15.596], [-0.566, -1.129, 18.18], [1.748, -5.735, 18.19], [4.53, -7.289, 17.928], [7.348, -8.973, 17.491], [10.14, -10.652, 18.116], [13.111, -12.213, 17.888], [-0.814, -4.221, 17.504], [1.49, -8.783, 17.398], [7.248, -5.708, 18.175], [10.132, -7.404, 17.92], [13.151, -9.089, 17.552], [0.636, -3.219, 20.536], [3.503, -5.347, 20.749], [6.296, -7.55, 20.779], [9.029, -9.643, 20.802], [11.826, -11.84, 20.744], [-2.108, -4.537, 20.805], [0.564, -6.749, 20.789], [3.424, -8.796, 20.727], [6.264, -10.966, 20.731], [11.901, -8.401, 20.688], [14.602, -10.531, 20.784], [0.036, -1.505, 23.382], [2.831, -3.676, 23.382], [5.627, -5.846, 23.382], [8.422, -8.016, 23.382], [11.217, -10.186, 23.382], [14.013, -12.356, 23.382], [0.008, -4.978, 23.382], [2.804, -7.148, 23.382], [5.599, -9.318, 23.382], [8.394, -11.488, 23.382], [11.19, -13.658, 23.382], [-0.825, -3.28, 26.081], [1.971, -5.45, 26.081], [4.766, -7.62, 26.081], [7.561, -9.79, 26.081], [10.357, -11.96, 26.081], [13.152, -14.131, 26.081], [-0.852, -6.752, 26.081], [4.794, -4.148, 26.081], [7.589, -6.318, 26.081], [10.384, -8.488, 26.081], [13.18, -10.658, 26.081]]}, "structure_relaxed_by_DFT": {"cell_angstrom": [[-2.851, -4.774, 0.0], [16.8, -9.549, 0.0], [0.0, 0.0, 31.581]], "elements": ["O", "O", "O", "O", "O", "O", "O", "O", "Mo", "Mo", "Mo", "Mo", "Mo", "Mo", "Mo", "Mo", "O", "O", "O", "O", "O", "O", "O", "O", "O", "O", "O", "O", "O", "O", "O", "O", "Mo", "Mo", "Mo", "Mo", "Mo", "Mo", "Mo", "Mo", "O", "O", "O", "O", "O", "O", "O", "O", "O", "O", "O", "O", "O", "O", "O", "O", "Mo", "Mo", "Mo", "Mo", "Mo", "Mo", "Mo", "Mo", "O", "O", "O", "O", "O", "O", "O", "O", "O", "O", "O", "O", "O", "O", "O", "O", "Mo", "Mo", "Mo", "Mo", "Mo", "Mo", "Mo", "Mo", "O", "O", "O", "O", "O", "O", "O", "O", "In", "In", "In", "In", "In", "In", "In", "In", "In", "In", "In", "In", "In", "In", "In", "In", "In", "In", "In", "In", "In", "In", "In", "In", "In", "In", "In", "In", "In", "In", "In", "In", "In", "In", "In", "In", "In", "In", "In", "In", "In", "In", "In", "In"], "positions_angstrom": [[9.888, -11.894, 5.5], [7.113, -7.12, 5.5], [1.488, -7.12, 5.5], [-1.287, -2.346, 5.5], [10.467, -9.082, 5.949], [4.842, -9.082, 5.949], [2.067, -4.307, 5.949], [13.242, -13.856, 5.949], [6.342, -8.257, 6.766], [3.568, -3.482, 6.766], [-2.057, -3.482, 6.766], [11.968, -8.257, 6.766], [10.319, -10.72, 6.934], [7.545, -5.946, 6.934], [1.92, -5.946, 6.934], [15.945, -10.72, 6.934], [9.292, -5.354, 7.657], [3.667, -5.354, 7.657], [0.892, -0.58, 7.657], [12.066, -10.129, 7.657], [8.002, -7.668, 7.828], [2.376, -7.668, 7.828], [-0.398, -2.894, 7.828], [10.776, -12.443, 7.828], [10.836, -7.707, 8.226], [5.211, -7.707, 8.226], [2.436, -2.933, 8.226], [13.611, -12.482, 8.226], [9.16, -10.074, 8.269], [6.385, -5.299, 8.269], [0.76, -5.299, 8.269], [14.785, -10.074, 8.269], [10.374, -6.073, 9.26], [4.749, -6.073, 9.26], [1.974, -1.298, 9.26], [13.148, -10.847, 9.26], [9.207, -8.239, 9.29], [3.581, -8.239, 9.29], [0.807, -3.465, 9.29], [11.981, -13.014, 9.29], [7.534, -9.022, 10.223], [4.76, -4.247, 10.223], [-0.866, -4.247, 10.223], [13.159, -9.022, 10.223], [8.779, -6.62, 10.324], [3.154, -6.62, 10.324], [0.379, -1.846, 10.324], [11.554, -11.395, 10.324], [11.566, -6.617, 10.695], [5.944, -6.613, 10.695], [3.169, -1.835, 10.702], [14.342, -11.391, 10.692], [10.325, -9.022, 10.786], [4.703, -9.018, 10.786], [1.928, -4.242, 10.794], [13.098, -13.796, 10.782], [6.389, -8.255, 11.669], [3.623, -3.48, 11.669], [-2.009, -3.486, 11.657], [12.013, -8.26, 11.666], [10.344, -10.875, 11.715], [7.572, -6.096, 11.715], [1.947, -6.092, 11.725], [15.967, -10.873, 11.709], [9.269, -5.303, 12.724], [3.653, -5.302, 12.72], [0.872, -0.533, 12.709], [12.04, -10.084, 12.722], [7.998, -7.746, 12.788], [2.384, -7.748, 12.782], [-0.396, -2.982, 12.772], [10.771, -12.528, 12.783], [10.865, -7.737, 13.31], [5.246, -7.726, 13.308], [2.474, -2.966, 13.32], [13.635, -12.519, 13.29], [9.356, -10.207, 13.351], [6.587, -5.422, 13.352], [0.985, -5.449, 13.407], [14.982, -10.222, 13.346], [10.434, -5.954, 14.039], [4.817, -5.942, 14.042], [2.025, -1.182, 14.027], [13.208, -10.744, 14.031], [9.125, -8.376, 14.099], [3.509, -8.363, 14.104], [0.726, -3.584, 14.093], [11.901, -13.162, 14.091], [8.077, -9.417, 15.439], [5.29, -4.611, 15.444], [-0.399, -4.592, 15.401], [13.708, -9.435, 15.427], [9.646, -7.051, 15.461], [4.043, -7.04, 15.464], [1.145, -2.209, 15.413], [12.421, -11.839, 15.454], [-0.501, -1.213, 17.751], [1.859, -5.644, 17.946], [4.635, -7.236, 17.742], [7.428, -9.012, 17.616], [10.262, -10.77, 17.825], [13.127, -12.319, 17.648], [-0.795, -4.273, 17.583], [1.587, -8.717, 17.501], [7.37, -5.683, 17.88], [10.237, -7.492, 17.721], [13.241, -9.219, 17.652], [0.702, -3.176, 20.307], [3.548, -5.413, 20.55], [6.36, -7.6, 20.525], [9.128, -9.705, 20.501], [11.906, -11.854, 20.508], [-2.087, -4.529, 20.535], [0.62, -6.758, 20.511], [3.477, -8.869, 20.447], [6.308, -10.991, 20.481], [11.957, -8.414, 20.494], [14.709, -10.571, 20.483], [0.016, -1.511, 23.072], [2.811, -3.682, 23.072], [5.606, -5.852, 23.072], [8.402, -8.022, 23.072], [11.197, -10.192, 23.072], [13.992, -12.362, 23.072], [-0.012, -4.984, 23.072], [2.783, -7.154, 23.072], [5.579, -9.324, 23.072], [8.374, -11.494, 23.072], [11.169, -13.664, 23.072], [-0.845, -3.286, 25.771], [1.95, -5.456, 25.771], [4.746, -7.626, 25.771], [7.541, -9.796, 25.771], [10.336, -11.966, 25.771], [13.132, -14.137, 25.771], [-0.872, -6.758, 25.771], [4.773, -4.154, 25.771], [7.569, -6.324, 25.771], [10.364, -8.494, 25.771], [13.159, -10.664, 25.771]]}, "notes_on_the_results": {"warnings": ["The first layer's atoms have moved sideways against one another by 0.8 Å in rms, so that layer has turned or rearranged under the rest of the film, and the results are for that structure. In PET-MAD this placing takes 0.34 J/m² to part, against a median of 0.33 for all 16.", "By PET-MAD's energies of known phases, these two would react, by 0.12 eV an atom. This is their contact before any new phase has grown."]}, "run_times": ["search of a film's placings with PET-MAD (140 atoms): 143 s on 16 vCPUs (AMD EPYC).", "r²SCAN+rVV10 relaxation of a slab, 5 runs (44 to 140 atoms): 67 to 1,435 s each on 16 vCPUs (AMD EPYC, Intel Xeon)."]}